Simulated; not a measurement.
{"formula": "AuZn4", "space_group": "I4/m", "property": "relaxed structure and formation energy", "method": {"name": "r²SCAN", "program": "our DFT code", "known_error": "On alloys and other crystals with few anions or none in our tests, it missed measured formation enthalpies by 0.05 eV per atom and volumes by 1.5% on average. Its competing phases and elements may have used any of our builds. Put on one zero, their energies agreed within 0.13 meV per atom in nine of ten, but about one magnetic run in fifty ended in another state."}, "notes": ["A learned potential took the relaxation's first steps, and DFT finished it. No distortion of lower symmetry was looked for, except any that an order of spins or orbitals brings, so the crystal may be unstable against one.", "The values with spin–orbit coupling rest on a further run, with no atom moved. All the others leave it out. In our tests on six compounds, our DFT code and VASP differed by 0.01 eV per atom on average in the coupling's effect on the formation energy.", "The hull is built from a list of measured and predicted phases of these elements, in the same method. Most of those were relaxed by a learned potential and then loosely by DFT, which in a few left the potential's cell as it was.", "In our tests the cohesive energies of 22 transition metals missed by 0.4 eV per atom on average, and a compound carries its elements' errors in proportion.", "The states at the Fermi level are averaged over about 0.1 eV.", "The formation energy is relative to fcc Au and hcp Zn.", "Our list of phases has no other structure of this formula, so none was compared."], "structure": {"cell": {"a": 6.182, "c": 3.83}, "sites": [["Au", "2a", 0, 0, 0], ["Zn", "8h", 0.1941, 0.4019, 0]], "relaxed_in": "r²SCAN", "before_relaxation": {"source": "a calculated one from the Alexandria database", "space_group": "I4/m", "cell": {"a": 6.228, "c": 3.992}, "sites": [["Au", "2a", 0, 0, 0], ["Zn", "8h", 0.195, 0.4006, 0]]}}, "values": {"formation_energy_eV_per_atom": -0.103, "energy_above_hull_meV_per_atom": 41, "cohesive_energy_eV_per_atom": 1.96, "band_gap_eV": 0.0, "states_at_fermi_level_per_eV_per_atom": 0.23, "unenhanced_sommerfeld_coefficient_mJ_per_K2_per_mol_of_atoms": 0.54, "density_g_per_cm3": 10.4, "volume_Å3_per_atom": 14.64, "magnetic_order": "none", "formation_energy_with_spin_orbit_eV_per_atom": -0.113, "band_gap_with_spin_orbit_eV": 0.0, "states_at_fermi_level_with_spin_orbit_per_eV_per_atom": 0.23, "dimensions_of_bonding": 3, "is_polar": false, "nearest_neighbours_Å": {"Zn–Zn": 2.69, "Au–Zn": 2.76}, "neighbours": {"Au": "12 Zn at 2.76 Å [cuboctahedron]", "Zn": "9 Zn at 2.69 to 2.81 Å and 3 Au at 2.76 Å [cuboctahedron]"}, "shortest_distances_of_other_pairs_Å": {"Au–Au": 3.83}, "lowest_mixture_of_other_formulas": [{"formula": "AuZn3", "space_group": "Pm-3n", "share_of_atoms": 0.8, "formation_energy_eV_per_atom": -0.18, "structure_is_from": "the Materials Project"}, {"formula": "Zn", "share_of_atoms": 0.2}], "energy_above_that_mixture_meV_per_atom": 41}, "notes_on_the_results": {"notes": ["The relaxed crystal is itself among the listed phases, one from Alexandria.", "No lower state came from starting with parallel spins."]}, "run_times": {"relaxation_and_ground_state": ["The learned potential PET-MAD, first guess at the structure, which DFT may not use (5 atoms): 11 s on 4 vCPUs (AMD EPYC).", "Our DFT code, r²SCAN single point, 5 runs (5 atoms): from 5 s (500 k-points, light settings) to 8 s (500 k-points, spin-polarised, light settings) on 4 vCPUs (AMD EPYC), summing to 34 s.", "Our DFT code, r²SCAN relaxation (5 atoms, 500 k-points, 5 steps): 12 s on 4 vCPUs (AMD EPYC).", "Our DFT code, r²SCAN relaxation (5 atoms, 1,215 k-points, 5 steps): 12 s on 16 vCPUs (AMD EPYC).", "Our DFT code, r²SCAN single point with band energies (5 atoms, 640 k-points, bands at 411 k-points): 15 s on 4 vCPUs (AMD EPYC).", "Our DFT code, r²SCAN single point with density of states (5 atoms, 360 k-points, 2,880-point k-mesh for the density of states): 14 s on 4 vCPUs (AMD EPYC).", "Our DFT code, r²SCAN+SOC single point with density of states (5 atoms, 360 k-points, 2,880-point k-mesh for the density of states): 20 s on 16 vCPUs (AMD EPYC).", "Together these used 14 vCPU-minutes."]}}